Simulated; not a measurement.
{"formula": "Ca3Ag4Si4", "space_group": "Immm", "property": "electric field gradients and quadrupole couplings", "method": {"name": "r²SCAN", "program": "dft", "known_error": "In our tests on 74 crystals, 83 quadrupole couplings of various elements lay typically 10% from the measured ones, and within 25% four times in five, though small ones can be far off."}, "notes": ["The gradients are for atoms at rest. Vzz is the tensor's principal value of largest size. A coupling is the size of eQVzz/h, for the isotope's tabulated quadrupole moment Q (Stone, IAEA, INDC(NDS)-0833, 2021). A site's number counts its element's sites in the structure's order."], "caution": "Some of these results are doubtful; see the notes after them.", "structure": {"cell": {"a": 4.177, "b": 4.283, "c": 25.657}, "sites": [["Ca", "2a", 0, 0, 0], ["Ca", "4j", 0.5, 0, 0.3519], ["Ag", "4i", 0, 0, 0.2514], ["Ag", "4j", 0.5, 0, 0.0949], ["Si", "4i", 0, 0, 0.4552], ["Si", "4j", 0.5, 0, 0.1914]], "relaxed_in": "r²SCAN", "starting_structure": "a calculated one from the Alexandria database"}, "values": {"sites": {"Ca1": {"Vzz_1e21_V_per_m2": -0.76, "asymmetry": 0.74, "Vzz_axis": "along a", "isotope": "43Ca", "quadrupole_coupling_size_MHz": 0.752, "highest_NQR_line_MHz": 0.152}, "Ca2": {"Vzz_1e21_V_per_m2": 0.69, "asymmetry": 0.63, "Vzz_axis": "along c", "isotope": "43Ca", "quadrupole_coupling_size_MHz": 0.676, "highest_NQR_line_MHz": 0.139}, "Ag1": {"Vzz_1e21_V_per_m2": -0.73, "asymmetry": 0.57}, "Ag2": {"Vzz_1e21_V_per_m2": 17.1, "asymmetry": 0.22}, "Si1": {"Vzz_1e21_V_per_m2": 1.4, "asymmetry": 0.43}, "Si2": {"Vzz_1e21_V_per_m2": -0.64, "asymmetry": 0.93}}}, "ground_state": {"method": "r²SCAN", "program": "dft", "energy_above_hull_meV_per_atom": 79, "magnetic_order": "none"}, "notes_on_the_results": {"notes": ["At Ag1, Ag2, Si1 and Si2, a coarser mesh of k-points may change the gradient by up to a quarter, or by 0.04 × 10²¹ V/m² where it is small.", "Where the asymmetry is near 1, Vzz's sign and axis say little."]}, "run_times": {"this_property": ["r²SCAN single point with electric field gradients (11 atoms, 880 k-points): 13 s on 16 vCPUs (AMD EPYC).", "r²SCAN single point with electric field gradients (11 atoms, 400 k-points): 26 s on 4 vCPUs (AMD EPYC).", "Together these used 5.2 vCPU-minutes."]}}